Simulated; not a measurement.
{"material": "amorphous Si₆₀B₂₇N₁₃ at 2.103 g/cm³", "nominal_atomic_percent": {"B": 27.0, "N": 13.0, "Si": 60.0}, "how_its_cells_were_made": "Learned potentials (NEPs) cooled 6 melts of about 100 atoms (starting temperature 2500 to 3500 K) at 5.6 to 31 K/ps, at the stated density. Of several coolings of each, the amorphous one of lowest energy was annealed by the learned potential PET-MAD. The amorphous ones were 6 from NEP89. VASP, in r²SCAN+rVV10 without spin, then relaxed each glass's atoms at 0 K. Springs hindered gas molecules from forming while it was hot. The density is an input. So fast a quench leaves far more dangling bonds than a real film has, and the composition may really crystallise or unmix.", "cells": 6, "density": {"method": "It's an input.", "g_per_cm3": 2.1}, "pressure": {"method": "The static pressure at that density, in r²SCAN+rVV10 by our DFT code.", "known_error": "It was within 1.5 GPa of VASP's in 19 films. It depends on the quench, and isn't a prediction of a deposited film's stress.", "gpa": -4.1}, "thermal_conductivity": {"method": "Calculated by the harmonic theory of Allen and Feldman, in r²SCAN+rVV10 without spin, by our plane-wave PAW DFT code. That relaxed each cell's atoms again at its volume, to 0.003 eV/Å, and found its force constants by perturbation theory, at 500 eV and the k-point (¼, ¼, ¼). They were interpolated to 4×4×4 wavevectors. The long-ranged forces of the Born charges are left out in every cell, where the filled and empty levels at that k-point, which may be a defect's, lie within 0.5 eV, and the levels there are smeared by 0.05 eV. A mode's diffusivity sums its couplings to the others by the heat flux, and we gave that sum's delta function a Gaussian's standard deviation of 1.2 to 1.3 meV, which is four spacings of the lower half of the modes. The modes have Bose–Einstein statistics, and the structure is frozen at every temperature. Anharmonicity, the long free paths of sound waves, any electrons' heat and a film's interfaces are left out.", "known_error": "It failed its check, and can read far too low. For 17 films of silicon nitride, silicon and carbon at room temperature, it gave a median 0.7 of the measured value, and 0.4 to 1.0 for eight in ten. It told them apart no better than one constant does. Hydrogenated silicon came out at a third of the measured value, and a bulk diamond-like carbon at under a tenth. Three carbon films read 0.8 to 1.5 at room temperature, and 0.4 to 0.9 at 100 K.", "numerical_tests": "In tests on ten networks' cells, more k-points moved the value at 300 K by 1% or less, and the Born charges' forces by up to 3%. Twice the atoms raised silicon's by 11%. VASP's force constants, with our own sum, agreed within about 1% in one cell.", "cautions": ["Some of these results are doubtful; see the notes after them."], "at_300_k_w_per_m_k": 0.703, "its_standard_error_over_the_cells": 0.01, "by_cell_at_300_k_w_per_m_k": {"1": 0.729, "2": 0.692, "3": 0.655, "4": 0.735, "5": 0.693, "6": 0.713}, "thermal_diffusivity_at_300_k_mm2_per_s": 0.414, "by_temperature_w_per_m_k": {"100 K": 0.39, "150 K": 0.533, "200 K": 0.618, "250 K": 0.67, "300 K": 0.703, "400 K": 0.74, "500 K": 0.76, "600 K": 0.771}, "notes_on_the_results": {"cautions": ["In cells 1, 2, 3, 4 and 6, halving or doubling the Gaussian changes the value at 100 K by 11 to 17%."]}}, "minimum_thermal_conductivity": {"method": "Cahill and Pohl's formula, for comparison, with the speeds of sound from Voigt's averages of VASP's r²SCAN+rVV10 elastic constants. For those a learned potential proposed how the ions follow a strain.", "known_error": "For 17 films, the value at 300 K was a median 0.75 of the measured one, and 0.55 to 1.5 for eight in ten. It told them apart no better than one constant does.", "longitudinal_and_transverse_speeds_km_per_s": [7.89, 4.73], "at_300_k_w_per_m_k": 1.2, "at_high_temperature_w_per_m_k": 1.5}, "thermodynamics": {"method": "Our harmonic sums over the same r²SCAN+rVV10 modes of our DFT code, at constant volume.", "known_error": "They weren't checked against measurements. They leave out anharmonicity, expansion, the glass transition and the configurational entropy.", "heat_capacity_j_per_g_k": {"100 K": 0.286, "150 K": 0.469, "200 K": 0.614, "250 K": 0.723, "300 K": 0.806, "400 K": 0.918, "500 K": 0.986, "600 K": 1.03}, "vibrational_entropy_at_300_k_j_per_k_and_mole_of_atoms": 16.2, "zero_point_energy_mev_per_atom": 82.1}, "vibrations": {"method": "Our sums over the same harmonic r²SCAN+rVV10 modes and Allen–Feldman diffusivities of our DFT code, with the cells pooled. A participation ratio is 1 where all atoms share a mode's energy equally.", "known_error": "They weren't checked against measurements. In four cells of various glasses, VASP's wavenumbers agreed within about 5 cm⁻¹ (root mean square). So small a cell describes the lowest band poorly, and overstates a localised mode's participation ratio.", "columns": ["per cent of the modes", "their mean diffusivity in mm²/s", "per cent of the conductivity at 300 K", "their mean participation ratio at Γ"], "by_wavenumber_per_cm": {"0 to 100": [3.2, 1.534, 17.1, 0.36], "100 to 200": [17.5, 0.608, 35.2, 0.41], "200 to 300": [15.3, 0.507, 23.8, 0.43], "300 to 400": [16.1, 0.333, 14.8, 0.42], "400 to 500": [17.1, 0.176, 7.3, 0.32], "500 to 600": [7.8, 0.069, 1.1, 0.17], "600 to 700": [6.0, 0.042, 0.4, 0.13], "700 to 800": [5.0, 0.027, 0.2, 0.09], "800 to 900": [4.2, 0.023, 0.1, 0.07], "900 to 1000": [2.8, 0.014, 0.0, 0.06], "1000 to 1100": [1.6, 0.012, 0.0, 0.05], "1100 to 1200": [1.4, 0.014, 0.0, 0.05], "1200 to 1300": [1.0, 0.006, 0.0, 0.05], "1300 to 1400": [0.6, 0.007, 0.0, 0.04], "1400 to 1500": [0.1, 0.001, 0.0, 0.03], "1500 to 1600": [0.1, 0.0, 0.0, 0.02], "1800 to 1900": [0.2, 0.0, 0.0, 0.02], "1900 to 2000": [0.1, 0.0, 0.0, 0.02]}}, "notes_on_the_results": {"remarks": ["The cells that count have small voids, as 2% of their volume lies over 2.5 Å from any atom."]}, "run_times": ["r²SCAN+rVV10 relaxation, perturbation theory and Allen–Feldman sums in our DFT code, 6 runs (100 atoms): 543 to 665 s each on 16 vCPUs (AMD EPYC)."]}